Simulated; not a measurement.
{"series": "Responses to fields and strains: Fluorite oxides with 2 Al on cation sites and 1 anion vacancy, in a cell of 32 formula units, as a (001) film at +3% strain", "what_changes": "the host", "about": "These values are gathered from the members' own records, and the series may have further members that aren't given here. A pair of members is compared in the methods that have both. The methods disagree on it if two put it in opposite orders, each by more than any stated margin, and it's otherwise too close to tell if one is within that margin. Signs are counted likewise. A percentage is null where the mean size is within the margin. Agreement between methods doesn't show that they're right.", "quantities": [{"quantity": "the monoclinic phase's static permittivity normal to the film, with its long axis (when stress-free) in the film's plane and its twofold axis in the film's plane", "methods_and_checks": ["DFT, for one domain at 0 K, from structures that the learned potential PET-MAD proposed. Each functional has its own relaxations. Against measurements, the static permittivity of stress-free cells in r²SCAN+rVV10 had errors of −31 to +145% (8 values) in HfO2 and its alloys and −11 to +27% (6 values) in ZrO2 and its alloys."], "members": [{"member": "Hf0.5Zr0.5O2", "r²SCAN+rVV10": 20.2, "r²SCAN": 20.4, "PBEsol": 21.1, "LDA": 20.2}, {"member": "HfO2", "r²SCAN+rVV10": 19.1, "r²SCAN": 19.4, "PBEsol": 20.0, "LDA": 19.2}, {"member": "ZrO2", "r²SCAN+rVV10": 21.2, "r²SCAN": 21.4, "PBEsol": 22.2, "LDA": 21.1}], "agreement": {"margin": 0.2, "all methods": {"on_each_member's_sign": {"agree": 3, "disagree": 0}, "on_each_pair's_order": {"agree": 3, "disagree": 0}}, "r²SCAN against r²SCAN+rVV10": {"on_each_member's_sign": {"agree": 3, "disagree": 0}, "on_each_pair's_order": {"agree": 3, "disagree": 0}, "mean_difference": 0.233, "mean_absolute_difference_as_percent_of_the_mean_size": 1.2, "mean_absolute_difference_in_changes_between_members_as_percent_of_their_mean_size": 4.8}, "PBEsol against r²SCAN+rVV10": {"on_each_member's_sign": {"agree": 3, "disagree": 0}, "on_each_pair's_order": {"agree": 3, "disagree": 0}, "mean_difference": 0.933, "mean_absolute_difference_as_percent_of_the_mean_size": 4.6, "mean_absolute_difference_in_changes_between_members_as_percent_of_their_mean_size": 4.8}, "LDA against r²SCAN+rVV10": {"on_each_member's_sign": {"agree": 3, "disagree": 0}, "on_each_pair's_order": {"agree": 3, "disagree": 0}, "mean_difference": 0.0, "mean_absolute_difference_as_percent_of_the_mean_size": 0.3, "mean_absolute_difference_in_changes_between_members_as_percent_of_their_mean_size": 9.5}}}]}